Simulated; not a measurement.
{"formula": "SnB4S7", "space_group": "Pmn2_1", "property": "Mössbauer parameters", "of": {"nucleus": "119Sn"}, "method": {"name": "r²SCAN", "program": "dft", "known_error": "In our tests its isomer shifts missed 27 measured ones by 0.12 mm/s on average, and its splittings were typically a quarter off, and too large for tin(II)."}, "notes": ["The parameters are for atoms at rest. The splitting has the sign of eQVzz, for the excited nucleus's tabulated quadrupole moment Q of −132 mb (Stone, IAEA, INDC(NDS)-0833, 2021).", "The isomer shift is against CaSnO₃ or SnO₂, from the density at the nucleus by a straight line that is fitted to measured shifts. How well it ranks similar crystals hasn't been tested.", "Spin–orbit coupling is left out, which can move the gradients at and beside Sn. In our tests it moved some heavy elements' by next to nothing, and Bi's in Bi₂Se₃ by over half.", "The remaining notes are on the crystal's structure and ground state.", "The gap in r²SCAN is typically 20 to 30% too narrow, by our tests."], "structure": {"cell": {"a": 13.356, "b": 5.501, "c": 5.325}, "sites": [["Sn", "2a", 0, 0.1235, 0], ["B", "4b", 0.1255, 0.6625, 0.2737], ["B", "4b", 0.2485, 0.1706, 0.2945], ["S", "2a", 0, 0.811, 0.389], ["S", "4b", 0.1277, 0.3321, 0.3819], ["S", "4b", 0.1281, 0.7093, 0.9174], ["S", "4b", 0.2388, 0.8371, 0.4178]], "relaxed_in": "r²SCAN", "starting_structure": "a calculated one from the Alexandria database"}, "values": {"sites": {"Sn": {"isomer_shift_mm_per_s": 3.69, "quadrupole_splitting_mm_per_s": 0.81, "Vzz_1e21_V_per_m2": -9.63, "asymmetry": 0.28, "Vzz_axis": "towards a neighbouring S"}}}, "ground_state": {"method": "r²SCAN", "program": "dft", "energy_above_hull_meV_per_atom": 10, "magnetic_order": "none"}, "notes_on_the_results": {"notes": ["By Löwdin's projections, Sn's valence shell holds 1.91 s and 1.59 p electrons, of which the p orbital along the axis of Vzz holds 0.59 electrons, and the two across it 0.50 each on average. These counts move charge from anions to cations, so they compare only between sites with like neighbours, and to about 0.03 electron. So small an imbalance says little about the gradient. In a few test crystals an s electron was worth about +3.6 mm/s of shift, and a p electron −0.4."]}, "run_times": {"this_property": ["r²SCAN single point with electric field gradients (24 atoms, 100 k-points): 17 s on 16 vCPUs (Intel Xeon).", "r²SCAN single point (24 atoms, 100 k-points): 14 s on 16 vCPUs (Intel Xeon).", "Together these used 8.3 vCPU-minutes."]}}